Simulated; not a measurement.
{"formula": "SrMn2Cl6", "space_group": "P-31m", "property": "refractive index and optical absorption", "method": {"name": "r²SCAN+U+rVV10 by independent particles, moved to HSE06's gap, without excitons, local fields, phonons or spin–orbit coupling", "program": "dft", "known_error": "We have no test on magnets, and in our tests on 54 other crystals with direct gaps over 1.2 eV, it missed the refractive index measured below the gap by 3% on average."}, "notes": ["In a magnet one shift for all transitions is crude, and those within an ion's own shell, which colour many such crystals, are missing.", "The onsets share the error of HSE06's gap. We have no test on such salts of divalent manganese, and in our tests on ten ionic halides without moments, to which it gave 4 to 6 eV, HSE06 was 1.1 to 2.6 eV narrower than the measured band gap.", "The remaining notes are on the crystal's structure and ground state.", "In our tests on five chlorides and bromides, the gap in r²SCAN with a U was up to 1.5 eV too narrow.", "r²SCAN+U+rVV10 can choose the wrong magnetic order, or give one to a crystal that really has none."], "caution": "The crystal's structure or ground state is in some doubt; see the notes after the results.", "values": {"refractive_index_at_long_wavelengths": 1.75, "electronic_permittivity": 3.06, "refractive_index_at_589_nm": 1.77, "refractive_index_at_589_nm_by_polarisation": {"across c": 1.78, "along c": 1.77}, "birefringence_at_long_wavelengths": 0.011, "birefringence_at_589_nm": 0.012, "abbe_number": 43, "onset_of_direct_absorption_at_1_per_μm_eV": 5.65, "onset_above_band_gap_eV": 0.41, "onset_of_direct_absorption_at_10_per_μm_eV": 6.52, "direct_absorption_at_589_nm_per_μm": 0, "efficiency_of_an_ideal_solar_cell_0.5_μm_thick_by_direct_absorption_percent": 0.0}, "structure": {"cell": {"a": 6.527, "c": 6.221}, "sites": [["Sr", "1a", 0, 0, 0], ["Mn", "2d", "1/3", "2/3", 0.5], ["Cl", "6k", 0.3618, 0, 0.2691]], "relaxed_in": "r²SCAN+U+rVV10 (U = 1.7 eV on Mn)", "starting_structure": "a guess, made by putting other elements into another crystal's structure, and relaxing or resizing it with learned potentials"}, "ground_state": {"method": "r²SCAN+U+rVV10", "program": "dft", "energy_above_hull_meV_per_atom": 18, "magnetic_order": "antiferromagnetic", "kind_of_order_is_decided_in_this_method": false}, "notes_on_the_results": {"notes": ["Every transition is moved up by 0.84 eV, which makes the least direct gap 5.26 eV, as in HSE06. That is also its band gap, to within 0.02 eV.", "The transition across r²SCAN+U+rVV10's least direct gap is weak: its Kane energy 2|p|²/m is 0.01 eV, as a mean over polarisations (0.02 across c and 0.00 along c). That is summed over the 2 transitions within about 0.03 eV of the lowest. The first transition at that point whose mean Kane energy is 1 eV or more lies 1.73 eV higher.", "Direct absorption that is under 1 per μm, but can still matter in a thick piece, begins at the least direct gap of 5.26 eV.", "Some polarisation reaches 1 per μm at 5.63 eV, and at 5.71 eV all of them do, a spread of 0.09 eV. By axis, it is first reached at 5.71 eV across c and 5.63 eV along c.", "Up to 12 eV, the mean ε₂, smoothed by 0.1 eV, has peaks of 3.5 at 7.5 eV, 4.7 at 8.7 eV and 3.9 at 10.7 eV.", "The remaining notes are on the crystal's structure and ground state.", "The magnetic order is undecided, since the lowest states are too close to rank with confidence.", "The gap depends on the order: in r²SCAN+U+rVV10 and on the same k-points, another state, with a net moment of 10.0 μB per formula unit, has a gap that is 0.12 eV narrower."]}, "run_times": {"this_property": ["HSE06 single point with band energies (18 atoms, 12 k-points, bands at 3 k-points, spin-polarised): 28 s on 16 vCPUs (AMD EPYC).", "r²SCAN+U+rVV10 single point with independent-particle optics (18 atoms, 96 k-points, 196 bands, k·p interpolation between the k-points, spin-polarised): 2.0 min on 16 vCPUs (Intel Xeon).", "r²SCAN+U+rVV10 single point with independent-particle optics (18 atoms, 96 k-points, 1 k-point for the optics, 72 empty bands, spin-polarised): 82 s on 16 vCPUs (Intel Xeon).", "Together these used 62 vCPU-minutes."]}}